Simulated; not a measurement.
{"formula": "MnV2Se4", "space_group": "C2/m", "property": "altermagnetism and spin splitting", "method": {"name": "r²SCAN", "program": "dft", "known_error": "Its classing of a given order agreed with a second analysis for all 137 antiferromagnets in our tests, so it is as sure as the calculated order and structure."}, "notes": ["These values belong to the calculated collinear order, which may well not be the real one, and another order would have others.", "The remaining notes are on the crystal's structure and ground state.", "r²SCAN can choose the wrong magnetic order, or give one to a crystal that really has none."], "caution": "The crystal's structure or ground state is in some doubt; see the notes after the results.", "values": {"is_altermagnet": false, "largest_spin_moment_within_a_sphere_μB": 4.28}, "structure": {"cell": {"a": 13.545, "b": 3.687, "c": 6.245, "beta": 115.35}, "sites": [["Mn", "2a", 0, 0, 0], ["V", "4i", 0.2548, 0, 0.2949], ["Se", "4i", 0.1199, 0, 0.4633], ["Se", "4i", 0.3588, 0, 0.0167]], "relaxed_in": "r²SCAN", "starting_structure": "a calculated one from the Open Quantum Materials Database"}, "ground_state": {"method": "r²SCAN", "program": "dft", "energy_above_hull_meV_per_atom": 1, "magnetic_order": "antiferromagnetic"}, "notes_on_the_results": {"notes": ["In the calculated order, spins are opposed in half of the Mn–V pairs at 3.14 Å and in none of the V–V pairs at 3.20 Å. The real crystal's pattern can be another.", "It isn't an altermagnet, since a translation takes one spin's atoms to the other's, which makes the two spins' bands the same at every k-point. None of the orders that were searched is one.", "The remaining notes are on the crystal's structure and ground state.", "In its magnetic order, a distortion shifts atoms by up to 0.02 Å, which is averaged out in the structure that is given.", "Without a U, the gap in r²SCAN of a compound with moments on an open d shell can be several times too narrow."]}}